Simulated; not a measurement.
{"formula": "LiCl", "space_group": "P6_3mc", "property": "effective masses", "method": {"name": "r²SCAN without spin–orbit coupling or phonons, as the bare bands' conductivity masses, averaged over each edge's carriers at 300 K", "program": "The DFT code and BoltzTraP2 26.3.1", "known_error": "In our tests against HSE06 with spin–orbit coupling, r²SCAN's mean masses were 8% off for the electrons of 12 semiconductors and 13% off for the holes of nine, which were mostly too light."}, "notes": ["A carrier's mass is the harmonic mean over directions.", "The distance to the next band is the least at one k-point, among the states within 0.1 eV of the edge.", "The remaining notes are on the crystal's structure and ground state.", "The gap of a halide in r²SCAN is typically 25 to 35% too narrow, by our tests."], "structure": {"cell": {"a": 3.895, "c": 6.227}, "sites": [["Li", "2b", "1/3", "2/3", 0], ["Cl", "2b", "1/3", "2/3", 0.3811]], "relaxed_in": "r²SCAN", "starting_structure": "a calculated one from the Materials Cloud three-dimensional crystals database, as copied in the data set Massive Atomic Diversity"}, "values": {"electron_mass_mₑ": 0.53, "electron_masses_by_direction_mₑ": {"in the ab plane": 0.54, "along c": 0.53}, "electron_density_of_states_mass_mₑ": 0.53, "effective_density_of_conduction_states_at_300_K_per_cm3": 9.6e+18, "conduction_bottom_at": "Γ", "distance_to_the_next_conduction_band_eV": 2.15, "hole_mass_mₑ": 2.3, "hole_masses_by_direction_mₑ": {"in the ab plane": 4.4, "along c": 1.1}, "hole_density_of_states_mass_mₑ": 2.8, "effective_density_of_valence_states_at_300_K_per_cm3": 1.2e+20, "valence_top_at": "Γ", "distance_to_the_next_valence_band_eV": 0.0}, "ground_state": {"method": "r²SCAN", "program": "dft", "energy_above_hull_meV_per_atom": 0, "magnetic_order": "none"}, "run_times": {"this_property": ["r²SCAN single point with band energies, 5 runs (4 atoms, 144 k-points): from 6 s (bands at 40 k-points) to 8 s (bands at 320 k-points) on 4 vCPUs, summing to 37 s.", "BoltzTraP2, band interpolation and Boltzmann transport (4 atoms, 6 bands, 164 irreducible k-points): 7 s on 4 vCPUs (AMD EPYC).", "Together these used 2.9 vCPU-minutes."]}}